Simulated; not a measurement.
{"formula": "Ba2YbTaO6", "space_group": "Fm-3m", "property": "relaxed structure and ground state", "method": {"name": "r²SCAN+D4", "program": "dft", "in_general": "The crystal is relaxed with density functional theory in a plane-wave PAW code, using r²SCAN+D4, with spin. That is r²SCAN, a meta-GGA functional, with the D4 correction for dispersion forces. DFT starts from a learned potential's guess (PET-MAD or PET-OMat) where that lies near the starting structure, and from the starting structure too where the guess goes far. A few collinear magnetic orders are tried wherever a moment survives, and the relaxation keeps the starting symmetry unless such an order lowers it. All this is at 0 K, for perfectly ordered crystals, without zero-point energy, spin–orbit coupling or a Hubbard U. D4 adds an attraction between pairs of atoms, whose strength goes by their elements, their numbers of neighbours and their estimated charges, and a term for triples. For many elements the pairs' strength can change abruptly with the number of neighbours, which put steps of up to 40 meV per atom in the energies of their measured crystals as we scaled the cells. Such steps turned up with Be, Na, Mg, K, Ca, Cr, Mn, Fe, Co, Ni, Rb, Sr, Tc, Ru, Pd, In, Sn, Cs, Ba, Eu, Re, Os, Tl and Pb, though seldom with some of them. Smaller ones, of up to about 7 meV per atom, also turned up with some of the other elements, most often Mo and W.", "caveats": ["r²SCAN binds trivalent Yb too weakly, by about 0.6 eV for each Yb atom beyond its usual error, and divalent YbCl₂ by 0.4, in our tests against measurement. It also puts Yb's filled 4f levels too high, which narrows the gap of a compound of divalent Yb or closes it."]}, "notes": ["r²SCAN binds trivalent Yb too weakly, by about 0.6 eV for each Yb atom beyond its usual error, and divalent YbCl₂ by 0.4, in our tests against measurement. It also puts Yb's filled 4f levels too high, which narrows the gap of a compound of divalent Yb or closes it.", "The dispersion term of r²SCAN+D4 can change abruptly with an atom's number of neighbours. As we scaled measured crystals' cells, this put steps of up to 10 meV per atom in the energies of some with Ba. We didn't check this crystal or its elements' references for such a step. One could make its cell and energy wrong."], "caution": "Some of these results are doubtful; see the notes after them.", "values": {"volume_Å3_per_atom": 14.73, "density_g_per_cm3": 8.17, "formation_energy_eV_per_atom": -3.432, "band_gap_eV": 0.89, "least_direct_gap_eV": 1.06, "magnetic_order": "ferromagnetic", "net_spin_moment_μB_per_formula_unit": 1.0, "largest_atomic_spin_moment_μB": 0.94}, "structure": {"cell": {"a": 8.384}, "sites": [["Ba", "8c", 0.25, 0.25, 0.25], ["Yb", "4a", 0, 0, 0], ["Ta", "4b", 0.5, 0.5, 0.5], ["O", "24e", 0.2624, 0, 0]], "relaxed_in": "r²SCAN+D4", "starting_structure": "a measured one from the Crystallography Open Database", "before_relaxation": {"space_group": "Fm-3m", "cell": {"a": 8.39}, "sites": [["Ba", "8c", 0.25, 0.25, 0.25], ["Yb", "4a", 0, 0, 0], ["Ta", "4b", 0.5, 0.5, 0.5], ["O", "24e", 0.263, 0, 0]]}}, "measured": ["Measured at an unlisted temperature: a = 8.390 Å (Taira and Hinatsu, Journal of Solid State Chemistry 150, 31, 2000; COD 1522005). The relaxed volume is 0.2% smaller. In the measured cell, the relaxed fractional coordinates put every atom within 0.01 Å of its measured place."], "notes_on_the_results": {"notes": ["Relaxed Ba₂YbTaO₆: space group Fm-3m, 10 atoms in the primitive cell, 14.73 Å³ per atom, 8.17 g/cm³", "Neighbours: Ba has 12 O at 2.97 Å [BaO₁₂ cuboctahedron]. Yb has 6 O at 2.20 Å [YbO₆ octahedron]. Ta has 6 O at 1.99 Å [TaO₆ octahedron]. O has 1 Ta at 1.99 Å, 1 Yb at 2.20 Å and 4 Ba at 2.97 Å. The shortest Ba–Yb distance is 3.63 Å and Ba–Ta 3.63 Å.", "Formation energy: −3.432 eV per atom, from bcc Ba (space group Im-3m), fcc Yb (space group Fm-3m), bcc Ta (space group Im-3m) and O₂ molecules.", "Magnetism: ferromagnetic, with a net moment of 1.00 μB per formula unit (μ₀M = 0.079 T). The moments within atomic spheres, whose radii are about 0.4 of each atom's shortest bond and so grow with it, are Yb 0.94 μB.", "This is the lowest state found from 11 collinear starts. On one structure close to the final one, rougher runs with fewer k-points give the states these energies in meV per Yb, by the share of Yb–Yb pairs that are opposed: parallel, 0; half at 5.93 Å, +0.1; 2/3 at 5.93 Å, +1.1. With each relaxed and with the full k-points, the best other state lies 2.3 meV per Yb higher.", "The starting symmetry leaves electrons in a partly filled degenerate level, so strains that split it were tried too, and led to this state.", "Parallel spins gain 434 meV per Yb on leaving the crystal's symmetry, under which the electrons share a degenerate level's orbitals equally. That comes from filling some of those orbitals rather than others, together with the distortion, and mostly from the filling if the atoms hardly move.", "Spin–orbit coupling, which is left out here, splits an f shell's levels by itself, so the real crystal may have no such gain and no such distortion.", "That distortion strains the crystal by up to 0.2%, which is averaged out in the structure above.", "Band gap (r²SCAN+D4): 0.89 eV, indirect, from Γ to L. Both edges belong to the minority spin. The least direct gap within one spin is 1.06 eV, at a point near k = (0.3, 0.07, 0.07). Here k is in the reciprocal axes of the conventional cell."]}, "run_times": {"this_calculation": ["r²SCAN+D4 single point, 14 runs: from 4 s (10 atoms, 5×5×5 k-mesh, light settings) to 68 s (10 atoms, 7×7×7 k-mesh, spin-polarised) on 4 vCPUs (Intel Xeon), summing to 7.0 min.", "r²SCAN+D4 single point, 4 runs (20 atoms, spin-polarised): from 12 s (64 k-points, light settings) to 2.7 min (147 k-points) on 16 vCPUs, summing to 5.3 min.", "r²SCAN+D4 relaxation, 5 runs (spin-polarised): from 18 s (10 atoms, 7×7×7 k-mesh, 5 steps) to 2.2 min (20 atoms, 150 k-points, 6 steps) on 16 vCPUs (AMD EPYC), summing to 7.6 min.", "r²SCAN+D4 single point with band energies, 2 runs (10 atoms, 7×7×7 k-mesh, spin-polarised): 11 s (bands at 102 k-points) and 23 s (bands at 40 k-points) on 16 vCPUs (AMD EPYC).", "Together these used 4.1 vCPU-hours."]}}